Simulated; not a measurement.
{"material": "amorphous Sn₄₂Ga₃₈Zn₂₀ oxide", "family": "amorphous oxide semiconductors", "design": {"base": "Sn", "second": "Ga", "second_percent": 38, "third": "Zn", "third_percent": 20, "fourth": null, "fourth_percent": 0}, "nominal_atomic_percent": {"Ga": 14.56, "O": 61.69, "Sn": 16.09, "Zn": 7.66}, "method": "One cell of this glass, which learned potentials quenched from the melt and DFT then relaxed. One cell's values scatter about the glass's. Springs kept the hot anions from pairing. So fast a quench leaves more disorder than a real glass has, and the composition may really crystallise or unmix. VASP then calculated the cells in r²SCAN+rVV10 at one k-point, without spin. A cell counts as relaxed if no force is over 0.15 eV/Å. A learned potential proposes how the ions follow a strain or a field, and directions in which it slides are pinned. That can leave one cell's modulus a fifth too high. The moduli are Voigt's averages, an upper bound. Neighbours are counted within 1.32 times the cation's usual distance to its three nearest anions, and their means are over the cations. The mean bond length averages each kind of bond's median. The formation energy is from the elements' crystals and molecules, whose runs had their own cutoff and k-meshes, with no correction. The electrons' responses are plain r²SCAN's. The spectrum is of independent electrons on a finer mesh, with the empty bands raised by HSE06's shift. Tauc's line is fitted where α is 30,000 to 200,000 per cm, and no gap is given where it ends well below the cells' lowest transitions. The index is at 633 nm, from ε∞ in a finite field, with that spectrum's dispersion.", "check_against_measurements": {"summary": "Against measurements on dense films and bulk glasses of oxides and oxynitrides, this method's mean error, and its root-mean-square error in a change, were: density 1% low and 5% (45 cases); Young's modulus 18% low and 21% (29 cases); index 1% high and 3% (34 cases); dielectric constant κ 3% low and 37% (76 cases); Tauc gap 13% low and 23% (31 cases, and 1 with no value). Over amorphous materials of all sorts, they were 1% high and 2% for 50 bond lengths, and 1% high and 13% for 53 coordination numbers. No formation energy or thermal conductivity was compared.", "properties": {"density": {"bar": "met", "least_change_taken_as_resolved": "12%"}, "Young's modulus": {"bar": "missed, with an error in a change of 21% (23% among films), against a bar of 11% and 64% for predicting no change", "least_change_taken_as_resolved": "26%"}, "refractive index": {"bar": "missed, with an error in a change of 4.1% among films, against a bar of 3.5% and 19% for predicting no change", "least_change_taken_as_resolved": "7%"}, "dielectric constant κ": {"bar": "missed, with an error in a change of 37% (45% among films), against a bar of 15% and 90% for predicting no change", "least_change_taken_as_resolved": "57%"}, "mean bond length": {"bar": "missed, with an error in a change of 2.7% among films, against a bar of 2% and 22% for predicting no change", "least_change_taken_as_resolved": "4%"}, "mean coordination number": {"bar": "missed, with an error in a change of 13% (15% among films), against a bar of 10% and 69% for predicting no change", "least_change_taken_as_resolved": "17%"}}}, "atoms_in_the_cell": {"Ga": 14, "O": 61, "Sn": 16, "Zn": 8}, "density_g_per_cm3": 6.071, "youngs_modulus_gpa": 127.906, "mean_coordination": 5.368, "mean_bond_length_angstrom": 2.006, "formation_energy_ev_per_atom": -1.804, "bulk_modulus_gpa": 113.966, "shear_modulus_gpa": 48.71, "failures": [], "structure_from_the_learned_potential": {"cubic_cell_side_angstrom": 10.641, "positions_angstrom": {"Ga": [[2.462, 9.893, 8.424], [7.992, 7.448, 7.16], [6.467, 2.841, 4.952], [1.334, 8.651, 5.693], [6.673, 2.192, 0.48], [5.901, 10.336, 7.716], [8.267, 4.659, 9.378], [4.621, 2.978, 2.863], [9.562, 3.456, 3.938], [8.032, 7.429, 10.392], [0.925, 1.007, 6.085], [9.84, 2.698, 0.812], [5.611, 7.995, 1.511], [3.163, 8.801, 3.137]], "O": [[8.425, 8.992, 5.075], [8.794, 3.523, 7.872], [2.403, 0.586, 7.17], [2.733, 0.252, 10.062], [5.301, 4.215, 4.224], [4.933, 9.319, 2.818], [10.512, 6.915, 2.609], [4.262, 9.344, 8.215], [6.248, 3.831, 6.591], [7.864, 3.941, 4.4], [7.748, 0.164, 3.204], [5.233, 1.43, 7.981], [8.398, 1.541, 0.664], [3.793, 4.835, 0.339], [5.259, 1.642, 4.007], [6.091, 0.448, 0.697], [9.879, 0.524, 6.795], [0.418, 7.158, 5.249], [2.385, 10.216, 2.133], [3.888, 2.001, 1.264], [5.387, 6.568, 5.4], [2.511, 7.2, 2.56], [1.075, 4.892, 1.153], [6.782, 3.377, 9.657], [3.074, 8.608, 4.991], [5.858, 6.964, 10.344], [9.585, 8.371, 7.66], [1.768, 8.383, 7.443], [9.264, 3.711, 2.166], [7.813, 5.536, 0.429], [0.436, 4.411, 4.276], [5.55, 6.324, 2.37], [0.892, 1.983, 1.32], [4.1, 6.732, 7.614], [2.896, 3.638, 2.973], [4.253, 8.756, 0.463], [9.849, 3.957, 10.127], [1.982, 3.116, 9.507], [2.755, 5.331, 5.382], [10.047, 1.686, 4.207], [8.497, 9.337, 10.065], [3.675, 2.925, 6.076], [0.662, 9.499, 9.353], [7.408, 1.457, 5.818], [10.151, 7.121, 10.511], [2.191, 7.117, 9.92], [0.504, 10.056, 4.866], [8.153, 6.419, 5.662], [6.073, 3.463, 1.686], [2.085, 1.455, 4.59], [7.422, 8.387, 1.391], [10.392, 1.282, 9.464], [7.553, 0.484, 8.337], [0.874, 2.832, 6.655], [6.52, 8.534, 7.374], [0.822, 5.405, 8.252], [4.096, 4.261, 8.3], [5.191, 10.135, 5.81], [10.242, 10.25, 1.651], [8.108, 6.487, 3.078], [8.129, 6.423, 8.727]], "Sn": [[8.189, 10.252, 1.286], [8.877, 0.263, 4.975], [2.406, 3.444, 0.941], [7.057, 2.409, 7.774], [0.203, 3.399, 8.449], [6.682, 5.686, 4.142], [0.874, 0.227, 0.222], [4.105, 0.031, 0.955], [1.212, 6.833, 1.059], [9.347, 7.41, 4.306], [4.446, 4.929, 6.464], [4.649, 8.194, 6.38], [9.417, 10.292, 8.543], [5.728, 5.195, 0.673], [2.081, 3.484, 4.94], [0.45, 7.352, 8.681]], "Zn": [[3.884, 1.021, 5.599], [9.284, 5.561, 1.765], [6.016, 10.442, 3.991], [4.273, 7.663, 9.403], [2.712, 5.241, 9.121], [3.474, 2.427, 8.122], [0.914, 0.595, 3.187], [1.549, 6.114, 3.988]]}}, "structure_relaxed_by_dft": {"cubic_cell_side_angstrom": 10.616, "positions_angstrom": {"Ga": [[2.457, 9.874, 8.412], [7.984, 7.445, 7.118], [6.439, 2.821, 4.944], [1.314, 8.625, 5.679], [6.65, 2.186, 0.493], [5.888, 10.309, 7.71], [8.252, 4.657, 9.348], [4.601, 2.978, 2.862], [9.531, 3.445, 3.916], [8.021, 7.411, 10.37], [0.916, 1.005, 6.059], [9.824, 2.669, 0.775], [5.593, 7.968, 1.509], [3.145, 8.783, 3.126]], "O": [[8.384, 8.949, 5.086], [8.773, 3.498, 7.851], [2.397, 0.589, 7.148], [2.752, 0.283, 10.029], [5.268, 4.213, 4.23], [4.911, 9.314, 2.808], [10.494, 6.959, 2.589], [4.253, 9.319, 8.201], [6.239, 3.824, 6.583], [7.828, 3.918, 4.373], [7.742, 0.156, 3.212], [5.215, 1.426, 7.995], [8.371, 1.525, 0.658], [3.792, 4.829, 0.339], [5.232, 1.625, 3.995], [6.079, 0.433, 0.693], [9.857, 0.519, 6.795], [0.403, 7.123, 5.249], [2.354, 10.184, 2.09], [3.886, 2.004, 1.261], [5.38, 6.567, 5.379], [2.525, 7.173, 2.543], [1.069, 4.905, 1.162], [6.755, 3.383, 9.647], [3.057, 8.6, 4.98], [5.858, 6.955, 10.317], [9.571, 8.371, 7.641], [1.763, 8.365, 7.426], [9.245, 3.682, 2.139], [7.805, 5.524, 0.429], [0.428, 4.415, 4.249], [5.533, 6.296, 2.368], [0.905, 1.983, 1.327], [4.077, 6.71, 7.592], [2.875, 3.645, 2.971], [4.231, 8.734, 0.457], [9.843, 3.969, 10.095], [1.976, 3.118, 9.485], [2.744, 5.325, 5.379], [10.02, 1.681, 4.226], [8.477, 9.313, 10.053], [3.661, 2.915, 6.062], [0.673, 9.476, 9.356], [7.38, 1.437, 5.821], [10.124, 7.103, 10.476], [2.188, 7.105, 9.884], [0.47, 10.022, 4.834], [8.142, 6.378, 5.64], [6.07, 3.462, 1.706], [2.077, 1.446, 4.562], [7.408, 8.364, 1.414], [10.38, 1.291, 9.475], [7.541, 0.483, 8.337], [0.86, 2.834, 6.622], [6.501, 8.51, 7.359], [0.82, 5.395, 8.201], [4.104, 4.247, 8.285], [5.176, 10.114, 5.798], [10.217, 10.234, 1.661], [8.101, 6.441, 3.053], [8.119, 6.411, 8.686]], "Sn": [[8.166, 10.223, 1.292], [8.851, 0.25, 4.985], [2.398, 3.452, 0.942], [7.032, 2.402, 7.767], [0.207, 3.403, 8.416], [6.668, 5.665, 4.127], [0.907, 0.216, 0.249], [4.103, 0.032, 0.953], [1.214, 6.845, 1.045], [9.323, 7.384, 4.281], [4.437, 4.911, 6.444], [4.632, 8.175, 6.365], [9.405, 10.282, 8.551], [5.73, 5.178, 0.661], [2.063, 3.481, 4.929], [0.444, 7.328, 8.646]], "Zn": [[3.859, 1.008, 5.574], [9.311, 5.534, 1.74], [6.011, 10.405, 3.995], [4.276, 7.641, 9.373], [2.717, 5.237, 9.093], [3.46, 2.408, 8.118], [0.878, 0.607, 3.167], [1.558, 6.104, 3.972]]}}, "run_times": ["melt and quench on the learned potential PET-MAD-S 1.6 (with VASP's single points, to correct its pressure), 6 runs (97 to 104 atoms): 2,084 to 4,196 s each on 16 vCPUs (AMD EPYC, Intel Xeon).", "r²SCAN+rVV10 relaxation in VASP, 6 runs (97 to 104 atoms): 571 to 3,350 s each on 16 vCPUs (AMD EPYC, Intel Xeon).", "r²SCAN response to a field in VASP, 4 runs (97 to 104 atoms): 1,216 to 3,922 s each on 16 vCPUs (AMD EPYC, Intel Xeon).", "r²SCAN+rVV10 force constants in VASP, 4 runs (97 to 104 atoms): 1,306 to 2,212 s each on 16 vCPUs (AMD EPYC, Intel Xeon).", "r²SCAN+rVV10 elastic constants in VASP, 6 runs (97 to 104 atoms): 2,110 to 13,245 s each on 16 vCPUs (AMD EPYC, Intel Xeon).", "HSE06 levels in VASP, 4 runs (97 to 104 atoms): 262 to 429 s each on 16 vCPUs (AMD EPYC, Intel Xeon).", "r²SCAN optical spectrum in VASP, 4 runs (97 to 104 atoms): 1,393 to 2,233 s each on 16 vCPUs (AMD EPYC, Intel Xeon)."]}